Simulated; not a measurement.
{"formula": "Tl3OF", "space_group": "P2_1/m", "property": "relaxed structure and formation energy", "method": {"name": "r²SCAN+rVV10", "program": "our DFT code", "known_error": "On layered crystals in our tests, it missed measured formation enthalpies by 0.08 eV per atom and volumes by 1.9% on average. Its competing phases and elements may have used any of our builds. Put on one zero, their energies agreed within 0.13 meV per atom in nine of ten, but about one magnetic run in fifty ended in another state."}, "notes": ["A learned potential took the relaxation's first steps, and DFT finished it. No distortion of lower symmetry was looked for, except any that an order of spins or orbitals brings, so the crystal may be unstable against one.", "The values with spin–orbit coupling rest on a further run, with no atom moved. All the others leave it out. In our tests on six compounds, our DFT code and VASP differed by 0.01 eV per atom on average in the coupling's effect on the formation energy.", "The hull is built from a list of measured and predicted phases of these elements, in the same method. Most of those were relaxed by a learned potential and then loosely by DFT, which in a few left the potential's cell as it was.", "Without spin–orbit coupling, which lowers free atoms of Tl, Pb, Bi and Po, the cohesive energy is too high.", "A label such as Tl1 counts that element's sites, in the structure's order.", "The formation energy is relative to hcp Tl, O₂ molecules and F₂ molecules.", "Our list of phases has no other structure of this formula, so none was compared."], "caution": "Some of these results are doubtful; see the notes after them.", "structure": {"cell": {"a": 7.379, "b": 3.574, "c": 9.649, "beta": 107.4}, "sites": [["Tl", "2e", 0.0135, 0.25, 0.3109], ["Tl", "2e", 0.2824, 0.25, 0.9833], ["Tl", "2e", 0.5109, 0.25, 0.3398], ["O", "2e", 0.6222, 0.25, 0.1483], ["F", "2e", 0.8393, 0.25, 0.4943]], "relaxed_in": "r²SCAN+rVV10", "before_relaxation": {"source": "a calculated one from the Alexandria database", "space_group": "P2_1/m", "cell": {"a": 7.894, "b": 3.908, "c": 10.292, "beta": 112.14}, "sites": [["Tl", "2e", 0.0119, 0.25, 0.3263], ["Tl", "2e", 0.2923, 0.25, 0.957], ["Tl", "2e", 0.5142, 0.25, 0.331], ["O", "2e", 0.6039, 0.25, 0.1468], ["F", "2e", 0.8425, 0.25, 0.4934]]}}, "values": {"formation_energy_eV_per_atom": -1.061, "energy_above_hull_meV_per_atom": 103, "cohesive_energy_eV_per_atom": 3.22, "band_gap_eV": 0.78, "gap_is_direct": false, "least_direct_gap_eV": 1.14, "density_g_per_cm3": 8.86, "volume_Å3_per_atom": 24.28, "magnetic_order": "none", "formation_energy_with_spin_orbit_eV_per_atom": -0.985, "band_gap_with_spin_orbit_eV": 0.71, "least_direct_gap_with_spin_orbit_eV": 1.05, "dimensions_of_bonding": 2, "is_polar": false, "nearest_neighbours_Å": {"Tl–O": 2.24, "Tl–F": 2.44}, "neighbours": {"Tl1": "3 F (1 at 2.48 and 2 at 2.59 Å) and 1 O at 2.84 Å [TlF₃O, all to one side, with angles of 71, 75, 87 and 123°]", "Tl2": "3 O (2 at 2.42 and 1 at 2.54 Å) [TlO₃ trigonal pyramid]", "Tl3": "1 O at 2.24 Å and 1 F at 2.44 Å (O–Tl–F 88°)", "O": "5 Tl (4 at 2.24 to 2.54 and 1 at 2.84 Å)", "F": "4 Tl (1 at 2.44, 1 at 2.48 and 2 at 2.59 Å)"}, "shortest_distances_of_other_pairs_Å": {"Tl–Tl": 3.35}, "lowest_mixture_of_other_formulas": [{"formula": "Tl2O", "space_group": "R-3m", "share_of_atoms": 0.6, "formation_energy_eV_per_atom": -0.68, "structure_is_from": "the Materials Project"}, {"formula": "TlF", "space_group": "Pbcm", "share_of_atoms": 0.4, "formation_energy_eV_per_atom": -1.889, "structure_is_from": "the Materials Project"}], "energy_above_that_mixture_meV_per_atom": 103}, "notes_on_the_results": {"notes": ["Through its 1 O and 3 F, Tl1 shares edges with 3 Tl, and corners with 7 Tl (Tl–O/F–Tl 83 to 175°). Through its 3 O, Tl2 shares edges with 2 Tl, and corners with 8 Tl (Tl–O–Tl 83 to 175°). Through its 1 O and 1 F, Tl3 shares an edge with 1 Tl, and corners with 5 Tl (Tl–O/F–Tl 89 to 132°).", "The strongest bonds, judged by their lengths, form layers, and the shortest contact between those is Tl–Tl at 3.60 Å.", "No moments survive from a start with parallel spins.", "The band gap is indirect, from a point near k = (0.5, 0.23, −0.5) to a point near k = (0.37, 0.45, −0.43). The least direct gap lies at a point near k = (0.31, 0.44, −0.37). Here k is in the reciprocal axes of the conventional cell.", "At its size, the gap in r²SCAN+rVV10 is typically 20 to 40% too narrow, by our tests, and can be under half the real one."]}, "run_times": {"relaxation_and_ground_state": ["The learned potential PET-MAD, first guess at the structure, which DFT may not use (10 atoms): 18 s on 4 vCPUs (AMD EPYC).", "Our DFT code, r²SCAN+rVV10 single point, 2 runs (10 atoms): 10 s (48 k-points) and 25 s (36 k-points, spin-polarised) on 4 vCPUs (Intel Xeon).", "Our DFT code, r²SCAN+rVV10 relaxation, 4 runs (10 atoms): from 4 s (48 k-points, 5 steps) to 13 s (72 k-points, 6 steps) on 16 vCPUs, summing to 30 s.", "Our DFT code, r²SCAN+rVV10 single point with band energies, 3 runs (10 atoms, 100 k-points): from 6 s (bands at 60 k-points) to 12 s (bands at 165 k-points) on 16 vCPUs (Intel Xeon), summing to 25 s.", "Our DFT code, r²SCAN+rVV10+SOC single point with band energies (10 atoms, 48 k-points, bands at 17 k-points): 11 s on 16 vCPUs (Intel Xeon).", "Together these used 21 vCPU-minutes."]}}